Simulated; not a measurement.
{"formula": "LiMg2InTe4", "space_group": "I-42m", "property": "refractive index and optical absorption", "method": {"name": "r²SCAN+rVV10 by independent particles, moved to HSE06's gap, without excitons, local fields, phonons or spin–orbit coupling", "program": "dft", "known_error": "In our tests on 54 crystals with direct gaps over 1.2 eV, it missed the refractive index measured below the gap by 3% on average, while Abbe numbers were about a quarter too high, and absorption near the edge was often only half the measured."}, "notes": ["The onsets share the error of HSE06's gap. In our tests on 150 semiconductors to which it gave 1 to 4 eV, HSE06 missed the measured gap by 0.3 eV on average, and was up to about 1 eV too narrow in ionic ones.", "The remaining notes are on the crystal's structure and ground state.", "The gap in r²SCAN+rVV10 is typically 20 to 30% too narrow, by our tests.", "With spin–orbit coupling a gap in r²SCAN+rVV10 is usually too narrow, so it needn't be nearer the real one than the gap without."], "caution": "Some of these results are doubtful; see the notes after them.", "structure": {"cell": {"a": 6.455, "c": 12.707}, "sites": [["Li", "2a", 0, 0, 0], ["Mg", "4d", 0, 0.5, 0.25], ["In", "2b", 0, 0, 0.5], ["Te", "8i", 0.2469, 0.2469, 0.1244]], "relaxed_in": "r²SCAN+rVV10", "starting_structure": "a calculated one, made by putting other elements into a structure from the Materials Project or the Crystallography Open Database and relaxing it with the learned potential PET-OMat"}, "values": {"refractive_index_at_long_wavelengths": 2.41, "electronic_permittivity": 5.79, "refractive_index_at_589_nm": 2.62, "refractive_index_at_589_nm_by_polarisation": {"across c": 2.62, "along c": 2.63}, "birefringence_at_long_wavelengths": 0.002, "birefringence_at_589_nm": 0.007, "abbe_number": null, "onset_of_direct_absorption_at_1_per_μm_eV": 2.73, "onset_above_band_gap_eV": 0.05, "onset_of_direct_absorption_at_10_per_μm_eV": 3.08, "direct_absorption_at_589_nm_per_μm": 0, "efficiency_of_an_ideal_solar_cell_0.5_μm_thick_by_direct_absorption_percent": 8.3}, "ground_state": {"method": "r²SCAN+rVV10", "program": "dft", "energy_above_hull_meV_per_atom": 3, "magnetic_order": "none"}, "notes_on_the_results": {"notes": ["Every transition is moved up by 0.37 eV, which makes the least direct gap 2.68 eV, as in HSE06. That is also its band gap.", "The transition across r²SCAN+rVV10's least direct gap, at Γ, is allowed: its Kane energy 2|p|²/m is 2.66 eV, as a mean over polarisations (0.00 across c and 8.0 along c). Another strong transition lies only 0.05 eV higher, and isn't counted.", "The polarisations' onsets lie close together: their spread, from where one reaches 1 per μm to where all do, is 0.04 eV.", "Up to 10 eV, the mean ε₂, smoothed by 0.1 eV, has peaks of 5.2 at 3.4 eV and 13 at 5.5 eV.", "The mean index rises by 0.2329 from 656 to 486 nm, for an Abbe number of 7.0, which doesn't count, since the crystal absorbs at or near those wavelengths.", "Sunlight (AM1.5G) offers 4.2 mA/cm² above the band gap of 2.68 eV, of which a film 500 nm thick on a mirror, with no reflection at its front, absorbs 3.8. With only the radiative loss of a perfect absorber with that gap, a film's efficiency would be 8.3%.", "Spin–orbit coupling, which is left out, narrows the least direct gap by 0.28 eV, and may move the onsets by as much."]}, "run_times": {"this_property": ["HSE06 single point with band energies (8 atoms, 32 k-points, bands at 3 k-points): 11 s on 16 vCPUs (Intel Xeon 6975P-C).", "r²SCAN+rVV10 single point with independent-particle optics (8 atoms, 75 k-points, 96 bands, k·p interpolation between the k-points): 83 s on 4 vCPUs (Intel Xeon).", "r²SCAN+rVV10 single point with independent-particle optics (8 atoms, 75 k-points, 1 k-point for the optics, 17 empty bands): 47 s on 4 vCPUs (Intel Xeon).", "Together these used 12 vCPU-minutes."]}}